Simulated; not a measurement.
{"step": "Mo(C6H6)(NH3)* → Mo(C6H6)(NH2)* + H*", "abbreviations": {"C6H6": "benzene, C6H6"}, "face": "β-Mo₂N(001)", "about": "Part of a network of reactions for the thermal atomic layer deposition of Mo2N on itself. The slab was cut from the crystal at rev-vdW-DF2's lattice (a = 4.244, c = 7.987 Å), and is 10.3 Å thick, with its lowest 67% of atoms held and Mo and N outermost. In rev-vdW-DF2 it had the lowest surface energy of 12 endings with the film's own formula, of 8 low-index faces that aren't polar, each in its smallest cell. In rev-vdW-DF2's tests of this slab with Cl, CO and an adatom, a finer k-mesh than the energies' moved an energy of adsorption by up to 0.03 eV (1.3%), a wider cell (where the site was the same) by 0.01 eV (0.4%), and more held layers by 0.01 eV (0.6%), where the percentages are of those energies' mean size. In rev-vdW-DF2 3.5% of the bulk crystal's phonon modes are imaginary, down to 125i cm⁻¹, so it may distort, though this slab didn't. By that functional's static energies this ending would take up more N wherever the film is stable, so a lone fragment here binds to a face that would probably be partly covered. Vibrations are taken on a rigid slab, so by the reduced mass the stretch of a bond to one of its N, other than H's, can be a quarter or more too low. The film is taken to be this form of the crystal, though it may grow in another, or be amorphous.", "method": "Plane-wave PAW DFT in our DFT code. rev-vdW-DF2 made the structures and vibrations, from starts that learned potentials proposed, and r²SCAN+rVV10, optB88-vdW and RPBE are single points on those structures. optB88-vdW is close kin to rev-vdW-DF2, so their agreement shows little, and RPBE has no dispersion, so it binds large fragments too weakly. A star marks what is adsorbed. Each fragment is alone in its cell on a clean face, where a film that grows is crowded and rough. Energies are electronic, with no zero-point energy unless they say so. The slab is Mo72N36, with its lowest 72 atoms held, in a cell of 1.08 nm² by 27.5 Å, with a dipole correction. Its k-mesh is 2×2 shifted for structures and 3×3 shifted for energies, which are extrapolated from a Gaussian smearing of 0.2 eV. Each energy had a search for lower electronic states. rev-vdW-DF2's also tested for a magnet, and the other methods have spin only where it found one. Wavenumbers are with the slab held still, so by the reduced mass the stretch of a bond to one of its atoms is too low, by up to about half where that atom is much the lighter. Reactants and products are each at their lowest found, and apart, from runs that aren't among those timed here. Atoms count as bonded within 1.22 times the sum of their covalent radii plus 0.1 Å, and hollows of different stacking aren't told apart.", "search": "The learned potential PET-MAD began 18 scans and 40 guesses with the bonds half made, and refined the lowest, which it also tried at 24 other places. Another learned potential climbed from 32 copies of the lowest tops. DFT tried 4 of the lowest paths, and a lower one may exist. Moves between sites and conformers are taken to be faster than the step. One calculator jumped between all these structures, which is the likely cause of any warning on its trajectory's energy.", "known_errors": ["Against 15 barriers of small molecules on Ru, Rh, Ir and NiAl, derived from measurements (three are those of functionals that match molecular beams, one of them RPBE), the mean absolute error was 0.41 eV (46% of the mean size) in rev-vdW-DF2, 0.50 (55%) in r²SCAN+rVV10, 0.35 (39%) in optB88-vdW and 0.16 (18%) in RPBE. On average rev-vdW-DF2 put the 7 from the gas 0.56 eV (77%) too low, the 5 splittings on the surface 0.29 eV (31%) too low and the 3 recombinations 0.28 eV (22%) too high. In rev-vdW-DF2, 29 differences between them of over 0.2 eV (0.87 on average) were 58% off, and 86% had the right sign. So rev-vdW-DF2 missed our pass mark (0.2 eV and 25%, with differences under 50% off and 85% right in sign). RPBE met it. Trends between faces are barely tested. No measured case had a halogen, a precursor or a large ligand, or was on Mo or a silicide.", "In all 26 whole reactions that were checked against tabulated enthalpies (of metal halides, carbonyls and RuO₄), all four methods put the way from the gaseous precursor to the film too far uphill, by a mean 1.6 to 1.9 eV a molecule (47% to 57% of the mean size). Their spread doesn't show this error, and how it's shared among the steps is unknown.", "A random 162 steps were searched again on PET-MAD alone, about three times as hard and from another seed. In rev-vdW-DF2 its top was over 0.1 eV lower (about 14% of a typical barrier) in 24, and that much higher in 11. Only 10 of the lower ones were converged saddles that lead to the products, and those were at most 0.5 eV lower.", "As a test of the program alone, VASP made r²SCAN+rVV10 single points on the same structures for 1099 steps of smaller fragments without spin. Its barriers differed from our DFT code's by a mean 0.004 eV (0.6% of their mean size), and by at most 0.03."], "outcome": "The top is a saddle that was converged on DFT's forces, with a negative curvature along its mode. DFT relaxations from its two sides gave the structures before and after it. Those could stop at 0.05 eV/Å, so either may be a shelf and no true minimum.", "top_above_the_reactants_eV": {"rev-vdW-DF2": 0.91, "r²SCAN+rVV10": 1.03, "optB88-vdW": 0.97, "RPBE": 1.1, "range": "0.19 eV, 19% of their mean size (0.12 eV without RPBE)"}, "reaction_energy_eV": {"rev-vdW-DF2": -0.67, "r²SCAN+rVV10": -0.6, "optB88-vdW": -0.61, "RPBE": -1.0, "range": "0.40 eV, 56% of their mean size (0.07 eV without RPBE)", "signs": "agree"}, "rates": {"about": "By transition-state theory, at kT/h over the highest in free energy of the top and the two sides, with no tunnelling, diffusion or count of equivalent paths. Where two fragments meet, a constant is per site, and is to be multiplied by both coverages. The adsorbate's atoms vibrate harmonically on a rigid slab, with imaginary modes and those under 50 cm⁻¹ raised to that, which understates the entropy of what is loosely bound.", "°C": [200, 300, 400], "forward": {"rev-vdW-DF2_zero_point_change_to_the_top_eV": -0.18, "rev-vdW-DF2_prefactor_over_the_top_at_300_°C_per_s": "1.2e+12", "log10_rate_constant_per_s": {"rev-vdW-DF2": [4.4, 5.7, 6.7], "r²SCAN+rVV10": [3.1, 4.7, 5.8], "optB88-vdW": [3.7, 5.1, 6.2], "RPBE": [2.4, 4.1, 5.3], "range": [2.0, 1.6, 1.4], "range_without_RPBE": [1.3, 1.0, 0.9]}}, "backward": {"rev-vdW-DF2_zero_point_change_to_the_top_eV": -0.1, "rev-vdW-DF2_prefactor_over_the_top_at_300_°C_per_s": "2.8e+12", "log10_rate_constant_per_s": {"rev-vdW-DF2": [-3.3, -0.5, 1.4], "r²SCAN+rVV10": [-3.9, -1.0, 1.0], "optB88-vdW": [-3.4, -0.6, 1.3], "RPBE": [-8.9, -5.2, -2.5], "range": [5.6, 4.7, 3.9], "range_without_RPBE": [0.6, 0.5, 0.4]}}}, "in_rev-vdW-DF2": {"apart": {"Mo(C6H6)(NH3)*": "Mo to 4 Mo; C to 1 Mo (×6)", "Mo(C6H6)(NH2)*": "Mo to 4 Mo; C to 1 Mo; N to 1 Mo", "H*": "H to 4 Mo"}, "along_the_path": {"before": {"eV_against_the_top_on_the_structures_mesh": -0.62, "parting_N14–H17_Å": 1.03, "bonded": "Mo to 5 Mo; C to 1 Mo (×2); C to 2 Mo (×2); H to 1 Mo (×2)"}, "top": {"eV_against_the_top_on_the_structures_mesh": 0.0, "parting_N14–H17_Å": 1.36, "bonded": "Mo to 4 Mo; C to 1 Mo (×2); C to 2 Mo (×2); H to 1 Mo (×3); N to 1 Mo"}, "after": {"eV_against_the_top_on_the_structures_mesh": -1.63, "parting_N14–H17_Å": 3.12, "bonded": "Mo to 4 Mo; C to 1 Mo (×2); C to 2 Mo (×2); H to 1 Mo (×2); N to 1 Mo; H to 4 Mo"}}, "at_the_top": {"bonds_to_the_slab_Å": {"Mo1–Mo(s)": [2.32, 2.73, 2.85, 2.96], "C2–Mo(s)": [2.31], "C4–Mo(s)": [2.34, 2.41], "H5–Mo(s)": [2.13], "C6–Mo(s)": [2.21, 2.47], "H7–Mo(s)": [2.12], "C8–Mo(s)": [2.33], "N14–Mo(s)": [2.33], "H17–Mo(s)": [1.87]}, "own_bonds_Å": {"C2–C4": 1.46, "C4–H5": 1.15, "C4–C6": 1.47, "C6–H7": 1.14, "Mo1–C8": 2.34, "C6–C8": 1.5, "Mo1–C10": 2.41, "C8–C10": 1.47, "C2–C12": 1.43, "C10–C12": 1.39, "Mo1–N14": 2.2}, "bader_charge_e": -0.93, "bader_charges_e": {"Mo1": 0.51, "C2": -0.16, "C4": -0.25, "C6": -0.25, "C8": -0.29, "C10": -0.16, "C12": -0.0, "N14": -1.1}, "work_function_eV": {"clean": 4.15, "with_it": 3.29}, "d_band_centre_of_the_bonded_atoms_when_clean_eV": -0.29, "largest_move_of_a_slab_atom_Å": 0.26, "wavenumbers_cm-1": "1165i 100 111 124 150 173 186 206 259 296 306 340 384 438 440 468 538 553 562 591 609 736 798 839 866 880 892 927 948 993 1044 1078 1107 1114 1126 1196 1248 1302 1336 1396 1456 1465 1542 2459 2467 2924 2940 3048 3067 3306 3397", "structure_Å": "Mo1 0.00 0.00 1.52; C2 3.99 -1.86 2.05; H3 5.04 -1.95 2.34; C4 3.34 -3.04 1.49; H5 3.85 -4.01 1.80; C6 1.86 -3.07 1.47; H7 1.41 -4.09 1.70; C8 1.08 -1.98 2.14; H9 0.16 -2.34 2.63; C10 1.83 -0.91 2.79; H11 1.34 -0.30 3.57; C12 3.22 -0.85 2.70; H13 3.75 -0.04 3.20; N14 -1.63 1.35 2.10; H15 -1.26 2.19 2.56; H16 -2.31 0.90 2.73; H17 -2.54 2.01 1.35; Mo(s) 1.08 1.23 -0.13; Mo(s) -1.77 -1.53 -0.28; Mo(s) 1.08 -1.83 -0.19; Mo(s) -1.83 1.31 -0.22; Mo(s) 4.12 -1.68 -0.25; Mo(s) 4.15 -4.50 -0.24; Mo(s) 1.20 -4.61 -0.34"}}, "doubts": ["Some of these results are doubtful; see the notes after them."], "notes_on_the_results": {"doubts": ["Mo(C6H6)(NH3)* has a ring that lies on the slab, and holds its Mo by only one carbon, so it's well on the way to splitting."]}, "run_times": ["a search for a fragment's poses with the learned potential PET-MAD (125 atoms): 1,152 s on 16 vCPUs (Intel Xeon).", "a search for a step's saddles with the learned potential PET-MAD (125 atoms): 1,103 s on 16 vCPUs (Intel Xeon).", "rev-vdW-DF2 search for a saddle and its ends in our DFT code, with the learned potential PET-MAD choosing the steps, 2 runs (125 atoms): 1,698 to 2,565 s each on 16 vCPUs (Intel Xeon).", "rev-vdW-DF2 relaxation of a slab in our DFT code (108 atoms): 56 s on 16 vCPUs (AMD EPYC).", "rev-vdW-DF2 single point on a slab in our DFT code, with a search for lower electronic states, 3 runs (108 to 125 atoms): 31 to 1,487 s each on 16 vCPUs (AMD EPYC, Intel Xeon).", "r²SCAN+rVV10 single point on a slab in our DFT code, with a search for lower electronic states, 2 runs (108 to 125 atoms): 227 to 273 s each on 16 vCPUs (AMD EPYC).", "optB88-vdW single point on a slab in our DFT code, with a search for lower electronic states, 2 runs (108 to 125 atoms): 95 to 273 s each on 16 vCPUs (Intel Xeon).", "RPBE single point on a slab in our DFT code, with a search for lower electronic states, 2 runs (108 to 125 atoms): 78 to 122 s each on 16 vCPUs (AMD EPYC, Intel Xeon).", "searches for saddles and their ends with a learned potential, and not DFT (125 atoms): 18 s on one shared H100.", "rev-vdW-DF2 force constants of an adsorbate by finite differences in our DFT code, 3 runs (125 atoms): 725 to 2,707 s each on 16 vCPUs (AMD EPYC, Intel Xeon)."]}